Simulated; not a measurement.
{"material": "4 layers of H-MoTe₂, stacked as AbA BcB CbC BaB", "series": ["4 layers of H-MoTe₂: the stacking changes"], "method": "Plane-wave PAW DFT in VASP, with static nuclei and a dipole correction, for a free-standing stack. It's relaxed in r²SCAN+rVV10 at 380 eV and 12×12 k-points, and again in each of rev-vdW-DF2, optB86b-vdW and LDA, on that method's own lattice. The lattice is the lone layer's. HSE06-D3(BJ) gives single points on the r²SCAN+rVV10 structures, at 350 eV and 6×6 k-points. Levels are generalised Kohn–Sham ones, on the mesh and the lines of symmetry, or for HSE06 on its mesh and at the main method's edges and valleys. Spin–orbit coupling is left out unless it's named, and starts with spin were tried in r²SCAN+rVV10. Each layer's type of structure is assumed, and it may never have been made in that form. The stacking is chosen, and keeps its threefold symmetry. It needn't be the lowest. The FFT grids are set by hand, so that compared runs share them, and VASP warns wherever one is under its accurate size.", "definitions": "A stacking's letters are its planes' sites from the bottom, with capitals for the anions and a space between layers. Two layers are parallel if the sites run the same way from the first plane of each to its second. The binding energy is against the layers alone on the same lattice, per area of one interface, and a spacing is between the facing planes of atoms. The potential's step is the electrostatic potential in the vacuum above less that below, and so is positive where the dipole points up. An electron's vacuum level is that much higher below than above. The polarisation is the dipole per area, which is ε₀ times the step. The moved electrons are those that cross the middle of a gap as the layers are put together.", "known_errors": ["Against measurements, r²SCAN+rVV10's mean absolute error, as a share of their mean, is 16% for the steps of BN's and four dichalcogenides' parallel stacks of 2 to 6 layers (chiefly Wang et al., arXiv:2108.07659, and Cao et al., arXiv:2407.20303; 14 values, mostly too low; 18% in changes between like cases, with 13 of 16 the right way; mark met); 0.3% for hexagonal layers' lattice constants, against their bulk crystals' (11 values, mostly too high; 2.2% in changes between like cases, with 53 of 53 the right way; mark met); 1.6% for the distances between layers' middles, against their bulk crystals' (13 values, mostly too high; 3.4% in changes between like cases, with 67 of 67 the right way; mark met). The marks are our own, and were set beforehand.", "r²SCAN+rVV10's steps are 10% off measured ones in bilayers and 20% in thicker stacks, for BN and dichalcogenides. It puts MoS₂'s above those of WS₂, MoSe₂ and WSe₂, where the one study of all four puts it lowest.", "The LDA has no long-range dispersion. Its binding energies in an early sample of bilayers differ from r²SCAN+rVV10's by 34% (144 cases, mostly below, and 50% at worst).", "Band edges and gaps weren't checked against measurements. These methods' gaps, HSE06's included, are usually under a free layer's quasiparticle gap."], "layers": [{"layer": "H-MoTe₂", "structure": "trigonal prismatic (H)", "r²SCAN+rVV10": {"own_lattice_constant_A": 3.536, "strain_percent": 0.0, "size_of_its_own_step_V": 0.0}}], "each_layer_against_the_one_below": ["parallel", "antiparallel", "parallel"], "lattice_constant_A": {"r²SCAN+rVV10": 3.536, "LDA": 3.465}, "spacings_from_the_bottom_A": {"r²SCAN+rVV10": [3.567, 3.523, 3.57], "LDA": [3.336, 3.291, 3.339]}, "potential's_step_mV": {"r²SCAN+rVV10": -104.2, "LDA": -138.9, "HSE06-D3(BJ)": -104.2}, "methods_agree_on_its_sign": "yes", "polarisation_pC_per_m": {"r²SCAN+rVV10": -0.923, "LDA": -1.23, "HSE06-D3(BJ)": -0.923}, "rise_of_the_mean_potential_at_the_atoms_from_each_layer_to_the_next_mV": {"r²SCAN+rVV10": [-43.2, -2.5, -56.2], "LDA": [-51.3, -5.4, -77.3], "HSE06": [-42.0, -2.0, -58.4]}, "electrons_moved_up_across_each_gap_1e12_per_cm2": {"r²SCAN+rVV10": [1.44, 0.01, 1.65]}, "gap_eV": {"r²SCAN+rVV10": 1.003, "LDA": 0.763, "HSE06": 1.334}, "valence_and_conduction_edges_against_the_vacuum_above_eV": {"r²SCAN+rVV10": [-5.041, -4.038], "LDA": [-5.054, -4.291], "HSE06": [-5.192, -3.858]}, "their_places": {"r²SCAN+rVV10": ["Γ, with 5%, 34%, 47% and 14% on the layers from the bottom", "0.60 of the way from Γ to K, with 20%, 38%, 34% and 8% on the layers from the bottom"], "HSE06": ["Γ, with 5%, 35%, 47% and 13% on the layers from the bottom", "0.60 of the way from Γ to K, with 19%, 39%, 34% and 8% on the layers from the bottom"]}, "r²SCAN+rVV10_structure": {"cell_A": [[3.0624, -1.7681, 0.0], [3.0624, 1.7681, 0.0], [0.0, 0.0, 38.0]], "fractional_positions": {"Te": "0.0000 0.0000 0.1704; 0.0000 0.0000 0.2651; 0.3333 0.3333 0.3589; 0.3333 0.3333 0.4536; 0.6667 0.6667 0.5463; 0.6667 0.6667 0.6410; 0.3333 0.3333 0.7350; 0.3333 0.3333 0.8296", "Mo": "0.3333 0.3333 0.2177; 0.6667 0.6667 0.4063; 0.3333 0.3333 0.5937; 0.0000 0.0000 0.7823"}}, "run_times": ["r²SCAN+rVV10 relaxation in VASP, 3 runs (3 atoms): 44 to 109 s each on 8 vCPUs (AMD EPYC, Intel Xeon).", "r²SCAN+rVV10 relaxation in VASP (12 atoms): 680 s on 16 vCPUs (AMD EPYC).", "r²SCAN+rVV10 single point and bands in VASP (12 atoms): 192 s on 32 vCPUs (AMD EPYC).", "rev-vdW-DF2 relaxation in VASP, 3 runs (3 to 12 atoms): 63 to 491 s each on 8 vCPUs (AMD EPYC).", "rev-vdW-DF2 single point and bands in VASP (12 atoms): 176 s on 16 vCPUs (AMD EPYC).", "rev-vdW-DF2 single point and bands with spin–orbit coupling in VASP (12 atoms): 1,057 s on 32 vCPUs (AMD EPYC).", "optB86b-vdW relaxation in VASP, 3 runs (3 to 12 atoms): 58 to 478 s each on 8 vCPUs (AMD EPYC).", "optB86b-vdW single point and bands in VASP (12 atoms): 172 s on 16 vCPUs (AMD EPYC).", "LDA relaxation in VASP, 3 runs (3 to 12 atoms): 35 to 553 s each on 8 vCPUs (AMD EPYC).", "LDA single point and bands in VASP (12 atoms): 188 s on 16 vCPUs (AMD EPYC).", "r²SCAN+rVV10 single points with spin in VASP (12 atoms): 1,016 s on 16 vCPUs (AMD EPYC).", "r²SCAN+rVV10 single points of the layers, together and alone, in VASP (12 atoms): 384 s on 16 vCPUs (AMD EPYC).", "HSE06-D3(BJ) single point in VASP (12 atoms): 900 s on 32 vCPUs (AMD EPYC)."]}